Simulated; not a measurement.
{"formula": "Ba2Cu2ThS5", "space_group": "C2/m", "property": "relaxed structure and formation energy", "method": {"name": "r²SCAN", "program": "our DFT code", "known_error": "On compounds other than oxides and halides in our tests, it missed measured formation enthalpies by 0.06 eV per atom and volumes by 1.6% on average. Its competing phases and elements may have used any of our builds. Put on one zero, their energies agreed within 0.13 meV per atom in nine of ten, but about one magnetic run in fifty ended in another state."}, "notes": ["A learned potential took the relaxation's first steps, and DFT finished it. No distortion of lower symmetry was looked for, except any that an order of spins or orbitals brings, so the crystal may be unstable against one.", "The values with spin–orbit coupling rest on a further run, with no atom moved. All the others leave it out. In our tests on ThN and ThTe, the coupling raised the formation energy by 0.01 eV per atom in our DFT code, but by 0.06 and 0.03 in VASP.", "The hull is built from a list of measured and predicted phases of these elements, in the same method. Most of those were relaxed by a learned potential and then loosely by DFT, which in a few left the potential's cell as it was.", "In our tests the cohesive energies of 22 transition metals missed by 0.4 eV per atom on average, and a compound carries its elements' errors in proportion.", "In our tests the cohesive energies of Th to Cm missed by up to 1 eV per atom.", "A label such as S1 counts that element's sites, in the structure's order.", "The formation energy is relative to bcc Ba, fcc Cu, fcc Th and orthorhombic S₈.", "Our list of phases has no other structure of this formula, so none was compared.", "Thorium has no stable isotope, so this crystal is radioactive.", "r²SCAN puts Cu's and Ag's filled d levels too high, so such a compound's gap is typically 0.6 to 1.1 eV too narrow, and can close."], "structure": {"cell": {"a": 13.657, "b": 4.128, "c": 9.44, "beta": 115.47}, "sites": [["Ba", "4i", 0.1759, 0, 0.6901], ["Cu", "4i", 0.4471, 0, 0.7014], ["Th", "2a", 0, 0, 0], ["S", "2d", 0, 0.5, 0.5], ["S", "4i", 0.1453, 0, 0.3127], ["S", "4i", 0.3867, 0, 0.0694]], "relaxed_in": "r²SCAN", "before_relaxation": {"source": "a measured one from the Crystallography Open Database", "space_group": "C2/m", "cell": {"a": 13.562, "b": 4.116, "c": 9.355, "beta": 115.89}, "sites": [["Ba", "4i", 0.1755, 0, 0.6924], ["Cu", "4i", 0.4449, 0, 0.7003], ["Th", "2a", 0, 0, 0], ["S", "2d", 0, 0.5, 0.5], ["S", "4i", 0.1489, 0, 0.314], ["S", "4i", 0.3844, 0, 0.065]]}}, "values": {"formation_energy_eV_per_atom": -1.815, "energy_above_hull_meV_per_atom": 0, "cohesive_energy_eV_per_atom": 5.07, "band_gap_eV": 1.1, "gap_is_direct": false, "least_direct_gap_eV": 1.24, "density_g_per_cm3": 5.49, "volume_Å3_per_atom": 24.03, "magnetic_order": "none", "formation_energy_with_spin_orbit_eV_per_atom": -1.813, "band_gap_with_spin_orbit_eV": 1.09, "least_direct_gap_with_spin_orbit_eV": 1.23, "dimensions_of_bonding": 3, "is_polar": false, "nearest_neighbours_Å": {"Cu–S": 2.31, "Th–S": 2.76, "Ba–S": 3.09}, "neighbours": {"Ba": "8 S at 3.09 to 3.50 Å", "Cu": "4 S (1 at 2.31, 1 at 2.37 and 2 at 2.39 Å) and 2 Th at 3.31 Å [CuS₄ tetrahedron, angles 104 to 119°]", "Th": "6 S (2 at 2.76 and 4 at 2.82 Å) and 4 Cu at 3.31 Å [ThS₆ octahedron, angles 86 to 94°]", "S1": "2 Cu at 2.31 Å (180° apart) and 4 Ba at 3.09 Å", "S2": "2 Cu at 2.39 Å (119° apart), 1 Th at 2.76 Å and 3 Ba (2 at 3.21 and 1 at 3.40 Å)", "S3": "1 Cu at 2.37 Å, 2 Th at 2.82 Å and 3 Ba (2 at 3.44 and 1 at 3.50 Å)"}, "shortest_distances_of_other_pairs_Å": {"Ba–Cu": 3.66}, "lowest_mixture_of_other_formulas": [{"formula": "BaCu2S2", "space_group": "P2_1/c", "share_of_atoms": 0.5, "formation_energy_eV_per_atom": -1.13, "structure_is_from": "our own calculations"}, {"formula": "BaTh2S5", "space_group": "P2_1/c", "share_of_atoms": 0.267, "formation_energy_eV_per_atom": -2.402, "structure_is_from": "the Materials Project"}, {"formula": "Ba2ThS4", "space_group": "Pbam", "share_of_atoms": 0.233, "formation_energy_eV_per_atom": -2.416, "structure_is_from": "Alexandria"}], "energy_above_that_mixture_meV_per_atom": -45}, "measured": ["Measured at 100 K: a = 13.562 Å, b = 4.116 Å, c = 9.355 Å and β = 115.89° (Mesbah et al., Journal of Solid State Chemistry, 2013; COD 1562707). The relaxed volume is 2.3% larger. In the measured cell, the relaxed fractional coordinates put every atom within 0.05 Å of its measured place.", "Measured: band gap 1.86 eV (single crystal, single-crystal optical measurement).", "Measured: volume 23.49 Å³/atom (100 K, diffraction)."], "notes_on_the_results": {"notes": ["Through its 8 S, Ba shares faces with 2 Ba, edges with 5 Ba, 5 Cu and 3 Th, and corners with 2 Ba, 3 Cu and 3 Th. Through its 4 S, Cu shares edges with 5 Ba and 2 Th, and corners with 3 Ba and 3 Cu (Cu–S–Cu 119 to 180°). Through its 6 S, Th shares edges with 6 Ba, 4 Cu and 2 Th, and corners with 6 Ba.", "The BaCu₂S₂ in the mixture lies 10 meV per atom below a measured form, which is in space group Pnma (COD 1521193).", "The relaxed crystal is itself among the listed phases, one from the Materials Project, and the Materials Project or the COD lists a sample in its space group.", "No moments survive from a start with parallel spins.", "The band gap is indirect, from Γ to the zone-boundary point k = (1, 0, 0). The least direct gap lies at the zone-boundary point k = (1, 0, 0). Here k is in the reciprocal axes of the conventional cell."]}, "run_times": {"relaxation_and_ground_state": ["Our DFT code, r²SCAN single point, 3 runs (10 atoms): from 11 s (30 k-points) to 22 s (189 k-points) on 4 vCPUs (AMD EPYC), summing to 48 s.", "Our DFT code, r²SCAN relaxation (10 atoms, 48 k-points, 4 steps): 19 s on 4 vCPUs (AMD EPYC).", "Our DFT code, r²SCAN single point with band energies (10 atoms, 48 k-points, bands at 90 k-points): 16 s on 16 vCPUs (AMD EPYC).", "Our DFT code, r²SCAN single point with band energies (10 atoms, 48 k-points, bands at 10 k-points): 12 s on 4 vCPUs (AMD EPYC).", "Our DFT code, r²SCAN+SOC single point with band energies (10 atoms, 30 k-points, bands at 10 k-points): 10 s on 16 vCPUs (AMD EPYC).", "Together these used 12 vCPU-minutes."]}}